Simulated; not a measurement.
{"formula": "CaAc4Se7", "space_group": "Cm", "property": "electric field gradients and quadrupole couplings", "method": {"name": "r²SCAN+rVV10", "program": "dft", "known_error": "In our tests on 74 crystals, 83 quadrupole couplings of various elements lay typically 10% from the measured ones, and within 25% four times in five, though small ones can be far off."}, "notes": ["The gradients are for atoms at rest. Vzz is the tensor's principal value of largest size. A coupling is the size of eQVzz/h, for the isotope's tabulated quadrupole moment Q (Stone, IAEA, INDC(NDS)-0833, 2021). A site's number counts its element's sites in the structure's order.", "The values leave out spin–orbit coupling.", "The remaining notes are on the crystal's structure and ground state.", "The gap in r²SCAN+rVV10 is typically 20 to 30% too narrow, by our tests."], "caution": "Some of these results are doubtful; see the notes after them.", "values": {"sites": {"Ca": {"Vzz_1e21_V_per_m2": -0.79, "asymmetry": 0.59, "Vzz_axis": "towards a neighbouring Se", "isotope": "43Ca", "quadrupole_coupling_size_MHz": 0.777, "highest_NQR_line_MHz": 0.16}, "Ac1": {"Vzz_1e21_V_per_m2": -17.6, "asymmetry": 0.29}, "Ac2": {"Vzz_1e21_V_per_m2": -13.0, "asymmetry": 0.36}, "Ac3": {"Vzz_1e21_V_per_m2": -13.5, "asymmetry": 0.77}, "Ac4": {"Vzz_1e21_V_per_m2": -17.6, "asymmetry": 0.68}, "Se1": {"Vzz_1e21_V_per_m2": -4.52, "asymmetry": 0.83}, "Se2": {"Vzz_1e21_V_per_m2": 3.2, "asymmetry": 0.99}, "Se3": {"Vzz_1e21_V_per_m2": -6.54, "asymmetry": 0.66}, "Se4": {"Vzz_1e21_V_per_m2": -2.41, "asymmetry": 0.27}, "Se5": {"Vzz_1e21_V_per_m2": 3.96, "asymmetry": 0.01}, "Se6": {"Vzz_1e21_V_per_m2": -2.75, "asymmetry": 0.41}, "Se7": {"Vzz_1e21_V_per_m2": -4.68, "asymmetry": 0.11}}}, "structure": {"cell": {"a": 14.387, "b": 4.333, "c": 12.715, "beta": 105.75}, "sites": [["Ca", "2a", 0, 0, 0], ["Ac", "2a", 0.1229, 0, 0.4183], ["Ac", "2a", 0.229, 0, 0.8586], ["Ac", "2a", 0.4312, 0, 0.6331], ["Ac", "2a", 0.8174, 0, 0.2277], ["Se", "2a", 0.0813, 0, 0.6384], ["Se", "2a", 0.1602, 0, 0.1958], ["Se", "2a", 0.3883, 0, 0.0766], ["Se", "2a", 0.4616, 0, 0.3792], ["Se", "2a", 0.5967, 0, 0.9079], ["Se", "2a", 0.7835, 0, 0.4767], ["Se", "2a", 0.8537, 0, 0.7819]], "relaxed_in": "r²SCAN+rVV10", "starting_structure": "a calculated one from the Alexandria database"}, "ground_state": {"method": "r²SCAN+rVV10", "program": "dft", "energy_above_hull_meV_per_atom": 59, "magnetic_order": "none"}, "notes_on_the_results": {"notes": ["We haven't compared a gradient at Ac1, Ac2, Ac3 and Ac4 with measurement, so the known error doesn't cover it.", "Where the asymmetry is near 1, Vzz's sign and axis say little."]}, "run_times": {"this_property": ["r²SCAN+rVV10 single point with electric field gradients (12 atoms, 120 k-points): 29 s on 16 vCPUs (Intel Xeon)."]}}